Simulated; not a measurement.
{"formula": "YNiGe2", "space_group": "Cmcm", "property": "electron–phonon coupling and superconductivity", "method": {"name": "Harmonic phonons and their coupling to the electrons by linear response in r²SCAN, without spin–orbit coupling, and then the isotropic Eliashberg equations, with an assumed μ* of 0.13, the conventional value (arXiv:cond-mat/9604124), which we take at the phonons' root mean square energy", "program": "dft", "known_error": "In our tests on 39 superconductors it gave 0.3 to 5.5 times the measured transition temperature, and typically 1.3 times, on 20 its λ was typically 1.5 times the value inferred from experiment, and a few metals that hardly superconduct, or don't, got transitions of up to 12 K."}, "notes": ["The mesh of phonons stands for a supercell 12 Å wide. The electrons' smearing of 0.4 eV, with which the phonons were calculated, can hide a weak charge-density wave. For the sums over the Fermi surface, the phonons and their coupling were interpolated onto a much denser mesh.", "In our test, V and two compounds of Ni got three to five times their measured transitions, and other crystals that are rich in V, Cr or Ni may too.", "Our own script gets the gap at 0 K, which is Δ and not 2Δ, from the isotropic transition by Mitrović's fit, the coherence length from that gap, and the penetration depth from λ and the plasma energy, as means over directions for a crystal without defects."], "caution": "Some of these results are doubtful; see the notes after them.", "values": {"electron_phonon_coupling_lambda": 0.51, "lambda_by_the_element_that_moves": {"Y": 0.14, "Ni": 0.1, "Ge": 0.27}, "three_lowest_branches_share_of_lambda_percent": 25, "most_strongly_coupled_share_of_the_zone_that_gives_half_of_lambda_percent": 35, "superconducting_temperature_K": 1.2, "superconducting_temperature_at_other_mu_star_K": {"0.10": 2.0, "0.16": 0.62}, "superconducting_temperature_anisotropic_K": 1.5, "superconducting_temperature_by_mcmillans_formula_K": 1.3, "superconducting_temperature_by_allen_and_dynes_formula_K": 1.4, "superconducting_gap_meV": 0.18, "gap_spread_percent": 89, "london_penetration_depth_nm": 53, "coherence_length_nm": 450, "sommerfeld_coefficient_with_phonon_enhancement_mJ_per_K2_per_mol_of_formula_units": 6.1, "states_of_both_spins_at_fermi_level_per_eV_per_atom": 0.43, "plasma_energy_eV": 4.6, "root_mean_square_fermi_speed_1e6_m_per_s": 0.58, "coupling_weighted_logarithmic_mean_phonon_energy_meV": 14, "coupling_weighted_root_mean_square_phonon_energy_meV": 17, "lambda_times_mean_square_phonon_energy_meV2": 150, "phonon_energy_below_which_half_of_lambda_lies_meV": 14, "highest_phonon_energy_meV": 36}, "structure": {"cell": {"a": 4.093, "b": 16.66, "c": 4.127}, "sites": [["Y", "4c", 0, 0.1081, 0.25], ["Ni", "4c", 0, 0.321, 0.25], ["Ge", "4c", 0, 0.4581, 0.25], ["Ge", "4c", 0, 0.7491, 0.25]], "relaxed_in": "r²SCAN", "starting_structure": "a calculated one from the Materials Project"}, "ground_state": {"method": "r²SCAN", "program": "dft", "energy_above_hull_meV_per_atom": 0, "magnetic_order": "none"}, "notes_on_the_results": {"notes": ["The density of states is averaged over much less than 0.1 eV, and a mean over that range differs from it.", "The anisotropic transition temperature is from equations that let the gap vary over the Fermi surface, and follow the density of states away from the Fermi level. At a quarter of that temperature, the middle 90% of the states at the Fermi level have gaps of 0.10 to 0.29 meV, a spread of 89% of their mean.", "With an eighth of the points on the mesh for the Fermi surface, λ comes out 3% lower, and the transition 0.1 K lower. The full mesh's density of states is within 3% of the converged one. The phonons' own mesh wasn't refined. The phonons were calculated directly at none of the wavevectors that would double the primitive cell, so an instability there could be missed."]}, "run_times": {"this_property": ["r²SCAN single point, 2 runs (8 atoms): 8 s (72 k-points) and 19 s (576 k-points) on 4 vCPUs (AMD EPYC).", "r²SCAN relaxation (8 atoms, 270 k-points, 4 steps): 8 s on 16 vCPUs (AMD EPYC).", "r²SCAN DFPT electron–phonon coupling with its ground state, Boltzmann resistivity and Eliashberg equations (8 atoms, 405 k-points, 15-point q-mesh, 7,680-point fine k- and q-mesh): 18 min on 60 vCPUs (Intel Xeon).", "Together these used 18 vCPU-hours."]}}